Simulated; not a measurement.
{"formula": "K2ZnSnO4", "space_group": "I-4", "property": "refractive index and optical absorption", "method": {"name": "r²SCAN by independent particles, moved to HSE06's gap, without excitons, local fields, phonons or spin–orbit coupling", "program": "dft", "known_error": "In our tests on 54 crystals with direct gaps over 1.2 eV, it missed the refractive index measured below the gap by 3% on average, while Abbe numbers were about a quarter too high, and absorption near the edge was often only half the measured."}, "notes": ["The onsets share the error of HSE06's gap. In our tests on 31 oxides and halides of Zn, Cd, Ga, In, Ge, Sn or Sb, HSE06's gap was nearly always narrower than the measured one, by 0.55 eV on average.", "The remaining notes are on the crystal's structure and ground state.", "The gap of an oxide of Zn, Cd, In or tetravalent Sn in r²SCAN is often half the real one."], "values": {"refractive_index_at_long_wavelengths": 1.76, "electronic_permittivity": 3.09, "refractive_index_at_589_nm": 1.8, "refractive_index_at_589_nm_by_polarisation": {"across c": 1.81, "along c": 1.78}, "birefringence_at_long_wavelengths": 0.036, "birefringence_at_589_nm": 0.031, "abbe_number": 23, "onset_of_direct_absorption_at_1_per_μm_eV": 3.5, "onset_above_band_gap_eV": 0.04, "onset_of_direct_absorption_at_10_per_μm_eV": 4.3, "direct_absorption_at_589_nm_per_μm": 0, "efficiency_of_an_ideal_solar_cell_0.5_μm_thick_by_direct_absorption_percent": 1.2}, "structure": {"cell": {"a": 5.877, "c": 7.645}, "sites": [["K", "2a", 0, 0, 0], ["K", "2c", 0, 0.5, 0.25], ["Zn", "2b", 0, 0, 0.5], ["Sn", "2d", 0, 0.5, 0.75], ["O", "8g", 0.1505, 0.2561, 0.618]], "relaxed_in": "r²SCAN", "starting_structure": "a calculated one from the Alexandria database"}, "ground_state": {"method": "r²SCAN", "program": "dft", "energy_above_hull_meV_per_atom": 26, "magnetic_order": "none"}, "notes_on_the_results": {"notes": ["Every transition is moved up by 1.11 eV, which makes the least direct gap 3.47 eV, as in HSE06. That is also its band gap.", "The transition across r²SCAN's least direct gap, at Γ, is allowed: its Kane energy 2|p|²/m is 1.35 eV, as a mean over polarisations (0.00 across c and 4.0 along c).", "Some polarisation reaches 1 per μm at 3.47 eV, and at 3.95 eV all of them do, a spread of 0.48 eV. By axis, it is first reached at 3.95 eV across c and 3.47 eV along c.", "Up to 10 eV, the mean ε₂, smoothed by 0.1 eV, has peaks of 2.0 at 5.7 eV and 2.9 at 8.8 eV."]}, "run_times": {"this_property": ["HSE06 single point (8 atoms, 4×4×4 k-mesh): 17 s on 16 vCPUs (Intel Xeon).", "r²SCAN single point with independent-particle optics (8 atoms, 5×5×5 k-mesh, 62 bands, k·p interpolation between the k-points): 28 s on 4 vCPUs (Intel Xeon).", "r²SCAN single point with independent-particle optics (8 atoms, 5×5×5 k-mesh, 1 k-point for the optics, 13 empty bands): 6 s on 4 vCPUs (AMD EPYC).", "Together these used 6.8 vCPU-minutes."]}}